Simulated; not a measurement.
{"formula": "Yb2Cu2In", "space_group": "P4/mbm", "property": "orbital make-up of the electronic states", "method": {"name": "r²SCAN, with Löwdin's projections of the states", "program": "our DFT code", "known_error": "In our tests on 61 crystals, our DFT code and VASP agreed within 0.05 eV on a centre and 1 point on a share nine times in ten, but another choice of orbitals often changes a share by 10 to 60% of itself, and typically moves a centre by 0.1 eV, or by 0.3 for an early metal's d and 0.7 for a metal's p."}, "notes": ["Our DFT code projects the states on free atoms' orbitals, made orthogonal by Löwdin's method, and our own script averages over energy, so counts and shares are approximate.", "A shell's centre is the mean energy of the middle 80% of its filled states, over all its element's atoms, and its marks are the means around their 10% and 90% points. Its count includes its share of the bonds, so a formally empty shell has one too.", "Energies are from the Fermi level, and states are counted down to −12 eV, or −17 for Yb 5d, In 5s and In 5p. A shell may have gaps between its marks, so its centre is a mean and needn't be a level. Weight in a distant band can pull a mark far out, and the centre too.", "Densities of states are of both spins, and are converged to about 5%, except beside narrow peaks and in dips. Those at the Fermi level are averaged over about 0.1 eV, so beside a steep edge they take in its tail.", "The rest of the states lies in shells that aren't named, such as most elements' outer s, or in no orbital, as between the atoms. Most metals' empty p shells aren't projected on, so their neighbours' counts and shares take in part of that weight.", "The d shell of Yb is wide enough to take in part of the neighbours' states, so its weight in the filled states and at the Fermi level can be too high.", "These states are calculated without spin–orbit coupling, which would split In 5p and Yb 4f.", "The remaining notes are on the crystal's structure and ground state.", "A real form can lie above another if it is made at high pressure or temperature. DFT can also misrank two forms, as r²SCAN puts rutile above anatase, and hcp Co above bcc.", "r²SCAN binds trivalent Yb too weakly, by about 0.6 eV for each Yb atom beyond its usual error, and divalent YbCl₂ by 0.4, in our tests against measurement. It also puts Yb's filled 4f levels too high, which narrows the gap of a compound of divalent Yb or closes it."], "caution": "The crystal's structure or ground state is in some doubt; see the notes after the results.", "structure": {"cell": {"a": 7.412, "c": 3.814}, "sites": [["Yb", "4g", 0.1795, 0.6795, 0], ["Cu", "4h", 0.384, 0.884, 0.5], ["In", "2b", 0, 0, 0.5]], "relaxed_in": "r²SCAN", "starting_structure": "a calculated one from the Materials Project"}, "values": {"filled_shells": {"Yb 5d": {"electrons_per_atom": 2.0, "centre_eV": -2.72, "lower_mark_eV": -5.8, "upper_mark_eV": -0.4}, "Yb 4f": {"electrons_per_atom": 13.7, "centre_eV": -0.34, "lower_mark_eV": -0.5, "upper_mark_eV": -0.3}, "Cu 3d": {"electrons_per_atom": 9.7, "centre_eV": -3.24, "lower_mark_eV": -3.8, "upper_mark_eV": -2.6}, "In 5s": {"electrons_per_atom": 1.0, "centre_eV": -5.69, "lower_mark_eV": -7.3, "upper_mark_eV": -2.2}, "In 5p": {"electrons_per_atom": 2.2, "centre_eV": -2.11, "lower_mark_eV": -4.8, "upper_mark_eV": -0.4}}, "states_at_the_fermi_level_per_eV_per_atom": 0.89, "mean_states_per_eV_per_atom_in_ranges_from_the_fermi_level": {"−1.5 to 0 eV": 4.07, "−0.3 to 0 eV": 4.02, "0 to 0.3 eV": 0.66, "0 to 1.5 eV": 0.56}, "shares_at_the_fermi_level_percent": {"Yb 4f": 49, "Yb 5d": 23, "In 5p": 16, "Cu 3d": 3, "In 5s": 1, "the rest": 9}, "states_at_the_fermi_level_per_eV_per_atom_of_its_element": {"Yb 5d": 0.51, "Yb 4f": 1.08, "Cu 3d": 0.077, "In 5s": 0.029, "In 5p": 0.7}}, "ground_state": {"method": "r²SCAN", "program": "our DFT code", "energy_above_hull_meV_per_atom": 19, "magnetic_order": "none"}, "notes_on_the_results": {"notes": ["Within 1.5 eV of the Fermi level the density of states, per eV and atom and averaged over about 0.1 eV, is highest (24.24) at −0.35 eV. It stays above half of that from −0.42 to −0.23 eV. Within 1.5 eV of the Fermi level it is lowest (0.35) at +1.15 eV.", "The remaining notes are on the crystal's structure and ground state.", "The crystal lies 19 meV per atom above another structure of this formula, one built by analogy in space group Cmmm.", "One compound that might be among its lowest competing phases, Yb₂₈In₁₁ (structure by analogy, space group Imm2, with 39 atoms in its primitive cell), went uncalculated, so the energy above the hull may be too low.", "Spin–orbit coupling takes the ground state's density of states at the Fermi level from 0.89 to 1.86 per eV per atom. So large a change may come from a sharp peak, and is then unreliable."]}, "run_times": {"this_property": ["Our DFT code, r²SCAN single point with density of states (10 atoms, 225 k-points, 1,377-point k-mesh for the density of states): 27 s on 16 vCPUs (AMD EPYC)."]}}